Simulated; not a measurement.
{"material": "amorphous Ge₀.₉Ti₀.₁O₂ on monolayer WS₂", "family": "amorphous insulators on monolayer channels", "design": {"channel": "WS2", "host": "Ge", "guest": "Ti", "share": 0.1, "nitrogen": 0}, "what": "one periodic stack of amorphous Ge₀.₉Ti₀.₁O₂ and monolayer WS₂, with two interfaces", "formula": "Ti4W12Ge37H8O86S24", "method": "A stack is periodic, with one perfect trigonal prismatic sheet of 12 formula units between the two faces of a film of the insulator. The film was melted and quenched alone by the learned potential PET-MAD, with every mass set to 25 u, and four hydrogens on each face, which extra anions balance (two H₂O in an oxide). Restraints kept it within 21 Å, the anions apart, and each hydrogen on an anion near its face. That potential, with D3's dispersion, laid the sheet on the film and set the stack's height. Then r²SCAN+rVV10 relaxed its atoms for up to about eight steps at Γ, and r²SCAN at one other k-point lined up the sheet and the film's middle by the potentials at their atoms. The insulator's edges are medians over 6 cells of the glass alone, which PET-MAD quenched and r²SCAN relaxed. They are from PBE0 with 1/ε∞ of exact exchange, in one snapshot of PET-MAD's zero-point and 300 K vibrations. The sheet is cut from the 2H crystal, as r²SCAN+rVV10 relaxes that. Its edges are the free sheet's in HSE06, each moved as spin–orbit coupling moves r²SCAN's. The code is our DFT code, but for the crystal, the spin–orbit shifts and the glass's ε∞, which are VASP's.", "check_against_measurements": {"summary": "This method failed its check, against 20 barriers for holes by photoemission on MoS₂ and WS₂ of one or more layers. A change of insulator was 1.31 eV off (root mean square), where 0.5 was allowed and predicting no change gives 1.28. The values were 1.0 eV off, and the worst, one each of TiO₂ and ZnO, 2.5 eV. Three changes of channel on silica were 0.95 eV off, against 0.57. Six conduction edges by internal photoemission were from 0.4 eV too low to 1.4 eV too high. These figures are from before hydrogen was tethered to the anions in the melt. The channel's gap, which the barrier for electrons subtracts, is unchecked, as are the density, the permittivity and the bonds.", "properties": {}}, "caveats": ["The barriers rest on the dipoles of the film's faces, which the potential and the assumed amount of hydrogen set, and the standard errors leave that out. The potential feels no long-range field, and nothing keeps a film unpolarised. So a stack's barriers are for the film's middle, between faces whose own can differ by 2 eV. An insulator that is grown on a sheet may meet it quite differently, and its screening of the sheet's gap isn't included.", "A stack has a gap if r²SCAN gives it over 0.3 eV at its one k-point. The others are averaged in, and the mean is unsound if they are the majority.", "By our own rule, a cell is partly crystallised if its cations' strongest Bragg peak is over half a perfect crystal's. Glassy ones have 0.15 to 0.4 of it, and some lie between.", "The hybrid's gaps of these glasses can miss those of real films by about 2 eV either way. Silica's is 9.9 eV against a measured 8.9 (Afanas'ev and Stesmans, 2000).", "The quick quench leaves defects in some films, such as molecules of water, or silicon with under four anions."], "this_stack": {"electron_barrier_ev": 0.413, "hole_barrier_ev": 4.245, "r2scan_gap_at_one_k_point_ev": 1.487}, "mean_of_all_stacks": {"electron_barrier_ev": 0.272, "hole_barrier_ev": 4.384, "percent_with_a_gap": 100.0}, "partly_crystallised": false, "strongest_bragg_peak_of_the_cations": 0.172, "closest_pair_across_without_hydrogen": {"atoms": "S–O", "angstrom": 3.0}, "hydrogens_on_no_anion": 0, "oxygens_with_two_or_more_hydrogens": 1, "quench_ps": 15.3, "structure_from_learned_potential": {"lattice_angstrom": [[10.97, 0.0, 0.0], [-5.485, 9.5, 0.0], [0.0, 0.0, 27.482]], "sites_fractional": [["W", 0.1694, 0.652, 0.0572], ["S", 0.8366, 0.3186, 0.9997], ["S", 0.8363, 0.3196, 0.1136], ["W", 0.3369, 0.985, 0.0572], ["S", 0.0039, 0.6533, 0.9998], ["S", 0.0028, 0.6529, 0.1137], ["W", 0.1706, 0.1531, 0.0568], ["S", 0.8371, 0.8198, 0.0003], ["S", 0.8372, 0.8193, 0.1138], ["W", 0.3367, 0.486, 0.0568], ["S", 0.0034, 0.1526, 0.0003], ["S", 0.0045, 0.1534, 0.1138], ["W", 0.5031, 0.8189, 0.0574], ["S", 0.1701, 0.486, 0.0], ["S", 0.1704, 0.4858, 0.1138], ["W", 0.5036, 0.3197, 0.0566], ["S", 0.1718, 0.986, 0.0007], ["S", 0.1707, 0.9868, 0.1137], ["W", 0.6703, 0.653, 0.0569], ["S", 0.3368, 0.3195, 0.9998], ["S", 0.3371, 0.3197, 0.1132], ["W", 0.8378, 0.9862, 0.0573], ["S", 0.5038, 0.6537, 0.0004], ["S", 0.5035, 0.6522, 0.1138], ["W", 0.6711, 0.1528, 0.0568], ["S", 0.3364, 0.8183, 0.0007], ["S", 0.3366, 0.8192, 0.1142], ["W", 0.8371, 0.4858, 0.0565], ["S", 0.5035, 0.1523, 0.0002], ["S", 0.5041, 0.1525, 0.113], ["W", 0.0037, 0.8193, 0.0569], ["S", 0.67, 0.4866, 0.9998], ["S", 0.6705, 0.4862, 0.1132], ["W", 0.0033, 0.3195, 0.0569], ["S", 0.671, 0.9853, 0.0009], ["S", 0.6705, 0.9865, 0.1139], ["O", 0.669, 0.3127, 0.2804], ["O", 0.523, 0.6035, 0.8889], ["Ge", 0.8259, 0.8565, 0.3612], ["Ge", 0.3356, 0.7325, 0.6354], ["Ge", 0.6783, 0.9275, 0.676], ["Ge", 0.579, 0.7698, 0.7719], ["O", 0.1195, 0.7078, 0.3647], ["O", 0.7882, 0.4406, 0.7942], ["O", 0.4979, 0.0103, 0.5237], ["Ge", 0.6217, 0.0869, 0.4103], ["Ge", 0.2116, 0.1949, 0.6857], ["Ge", 0.5056, 0.7345, 0.331], ["O", 0.4429, 0.641, 0.7372], ["Ge", 0.7061, 0.4263, 0.6718], ["O", 0.3928, 0.3818, 0.447], ["O", 0.9828, 0.2005, 0.5803], ["Ti", 0.7349, 0.8119, 0.5089], ["O", 0.526, 0.4081, 0.8216], ["Ti", 0.583, 0.5588, 0.4179], ["Ge", 0.3761, 0.2801, 0.4993], ["O", 0.6722, 0.9286, 0.7398], ["O", 0.3255, 0.7579, 0.5734], ["O", 0.2793, 0.9839, 0.3553], ["Ge", 0.9137, 0.2406, 0.6312], ["O", 0.678, 0.6981, 0.7965], ["O", 0.7636, 0.2491, 0.5199], ["O", 0.3757, 0.2761, 0.2943], ["O", 0.956, 0.3014, 0.7772], ["O", 0.8168, 0.4984, 0.368], ["O", 0.5158, 0.8247, 0.648], ["O", 0.5251, 0.2983, 0.5291], ["O", 0.5575, 0.6997, 0.479], ["O", 0.7881, 0.5898, 0.6422], ["O", 0.8902, 0.3763, 0.6083], ["O", 0.5, 0.9639, 0.9083], ["O", 0.9882, 0.6119, 0.4515], ["Ge", 0.337, 0.9145, 0.5537], ["O", 0.8051, 0.1829, 0.4176], ["Ge", 0.697, 0.682, 0.6299], ["O", 0.8235, 0.6014, 0.2682], ["O", 0.2985, 0.3623, 0.7106], ["O", 0.7633, 0.9446, 0.8882], ["O", 0.9983, 0.2088, 0.8667], ["O", 0.8394, 0.532, 0.5413], ["O", 0.0447, 0.0011, 0.9101], ["Ge", 0.5874, 0.1891, 0.5065], ["O", 0.6794, 0.5011, 0.4566], ["O", 0.4352, 0.5828, 0.2947], ["O", 0.9171, 0.0267, 0.3832], ["O", 0.4538, 0.6536, 0.3904], ["Ge", 0.1622, 0.7464, 0.7237], ["O", 0.5932, 0.2905, 0.6315], ["O", 0.3378, 0.1359, 0.6938], ["Ge", 0.8811, 0.541, 0.8453], ["O", 0.2172, 0.7749, 0.6627], ["O", 0.0697, 0.9025, 0.4315], ["O", 0.052, 0.0202, 0.5329], ["O", 0.7383, 0.729, 0.405], ["O", 0.7022, 0.7529, 0.5724], ["Ge", 0.4573, 0.1262, 0.6497], ["O", 0.7559, 0.0908, 0.6476], ["O", 0.5534, 0.9094, 0.4243], ["O", 0.9325, 0.4265, 0.8714], ["O", 0.867, 0.7661, 0.495], ["O", 0.1942, 0.3681, 0.2735], ["O", 0.52, 0.8203, 0.8232], ["O", 0.5642, 0.1829, 0.4436], ["Ge", 0.1095, 0.8593, 0.3742], ["Ti", 0.6237, 0.9707, 0.8637], ["Ge", 0.9028, 0.2766, 0.8377], ["O", 0.1965, 0.1739, 0.6236], ["O", 0.0596, 0.4729, 0.5204], ["O", 0.7651, 0.8295, 0.6681], ["O", 0.0993, 0.5714, 0.7414], ["Ge", 0.9034, 0.1062, 0.4363], ["Ge", 0.3856, 0.0429, 0.7476], ["O", 0.0363, 0.7969, 0.7328], ["Ge", 0.9399, 0.0273, 0.8683], ["O", 0.6891, 0.8381, 0.322], ["O", 0.9659, 0.8385, 0.3366], ["O", 0.2682, 0.3121, 0.5377], ["Ge", 0.607, 0.3536, 0.7788], ["O", 0.2401, 0.0446, 0.7798], ["O", 0.0349, 0.7038, 0.8371], ["Ge", 0.4925, 0.2405, 0.2634], ["O", 0.2848, 0.7484, 0.4609], ["Ge", 0.416, 0.9798, 0.323], ["O", 0.3539, 0.0301, 0.6013], ["Ge", 0.6239, 0.5787, 0.8456], ["O", 0.9506, 0.9572, 0.8129], ["Ge", 0.8088, 0.4629, 0.3039], ["Ge", 0.1338, 0.962, 0.4905], ["O", 0.5252, 0.1712, 0.7829], ["Ge", 0.9925, 0.5287, 0.3714], ["O", 0.8179, 0.3777, 0.7004], ["Ge", 0.9736, 0.3992, 0.7254], ["Ge", 0.396, 0.5304, 0.6863], ["O", 0.5328, 0.4705, 0.3612], ["O", 0.2978, 0.1083, 0.4779], ["O", 0.2796, 0.5586, 0.6507], ["Ge", 0.8448, 0.5993, 0.4835], ["O", 0.3133, 0.8574, 0.7584], ["O", 0.5768, 0.0956, 0.3504], ["O", 0.0605, 0.0776, 0.7161], ["O", 0.7709, 0.5885, 0.876], ["O", 0.4929, 0.2931, 0.2034], ["O", 0.5271, 0.5482, 0.6463], ["O", 0.4972, 0.0442, 0.6962], ["O", 0.071, 0.4623, 0.4109], ["O", 0.0238, 0.3134, 0.6818], ["O", 0.9678, 0.454, 0.3109], ["O", 0.5983, 0.4172, 0.7212], ["O", 0.423, 0.0574, 0.2664], ["O", 0.1733, 0.853, 0.5257], ["Ge", 0.1235, 0.1753, 0.5676], ["O", 0.0789, 0.226, 0.4532], ["Ge", 0.2256, 0.3744, 0.4277], ["Ge", 0.4352, 0.7347, 0.4457], ["O", 0.235, 0.3588, 0.3652], ["O", 0.2753, 0.5254, 0.4635], ["Ge", 0.1312, 0.5717, 0.4664], ["Ti", 0.0604, 0.9582, 0.7628], ["O", 0.4107, 0.8179, 0.3155], ["O", 0.8123, 0.9889, 0.4843], ["O", 0.7247, 0.1464, 0.8404], ["Ge", 0.377, 0.417, 0.3238], ["Ge", 0.8928, 0.4075, 0.5461], ["H", 0.5873, 0.3601, 0.1932], ["H", 0.122, 0.3737, 0.2923], ["H", 0.2345, 0.4516, 0.2535], ["H", 0.8817, 0.6896, 0.2852], ["H", 0.0765, 0.942, 0.8955], ["H", 0.4898, 0.6632, 0.8755], ["H", 0.5043, 0.0425, 0.9257], ["H", 0.1145, 0.6925, 0.8294]]}, "structure_after_r2scan": {"lattice_angstrom": [[10.97, 0.0, 0.0], [-5.485, 9.5, 0.0], [0.0, 0.0, 27.482]], "sites_fractional": [["W", 0.1611, 0.6276, 0.058], ["S", 0.8279, 0.2938, 0.0004], ["S", 0.8282, 0.2949, 0.1149], ["W", 0.3278, 0.9603, 0.0582], ["S", 0.9951, 0.628, 0.0004], ["S", 0.9941, 0.6274, 0.1148], ["W", 0.1614, 0.1278, 0.0574], ["S", 0.8282, 0.7949, 0.0005], ["S", 0.8282, 0.7944, 0.1149], ["W", 0.3279, 0.4611, 0.0575], ["S", 0.9942, 0.1281, 0.0007], ["S", 0.9954, 0.1281, 0.1149], ["W", 0.4946, 0.7944, 0.0583], ["S", 0.161, 0.4613, 0.0006], ["S", 0.1615, 0.4609, 0.1149], ["W", 0.494, 0.2948, 0.0576], ["S", 0.1624, 0.9605, 0.001], ["S", 0.161, 0.9613, 0.1149], ["W", 0.6615, 0.6286, 0.0576], ["S", 0.3277, 0.2947, 0.0002], ["S", 0.3271, 0.2944, 0.1144], ["W", 0.8284, 0.9611, 0.058], ["S", 0.4946, 0.6288, 0.0009], ["S", 0.4945, 0.6271, 0.115], ["W", 0.6619, 0.1278, 0.0579], ["S", 0.3277, 0.7936, 0.0012], ["S", 0.3276, 0.7939, 0.1154], ["W", 0.8283, 0.461, 0.0573], ["S", 0.4944, 0.1276, 0.0013], ["S", 0.495, 0.1281, 0.1147], ["W", 0.9946, 0.7943, 0.0577], ["S", 0.6612, 0.4616, 0.0004], ["S", 0.6621, 0.4617, 0.1141], ["W", 0.9945, 0.2945, 0.0578], ["S", 0.6618, 0.9606, 0.0013], ["S", 0.6619, 0.9614, 0.1153], ["O", 0.6742, 0.3191, 0.2804], ["O", 0.5223, 0.6082, 0.8855], ["Ge", 0.8307, 0.8664, 0.3631], ["Ge", 0.3372, 0.7389, 0.6345], ["Ge", 0.6782, 0.9336, 0.6735], ["Ge", 0.581, 0.7772, 0.7697], ["O", 0.1226, 0.7164, 0.3652], ["O", 0.7918, 0.4457, 0.7918], ["O", 0.499, 0.0176, 0.5249], ["Ge", 0.6255, 0.0972, 0.4119], ["Ge", 0.2151, 0.2045, 0.6856], ["Ge", 0.5103, 0.742, 0.3315], ["O", 0.4447, 0.6552, 0.7327], ["Ge", 0.7082, 0.4294, 0.6707], ["O", 0.3967, 0.3887, 0.4473], ["O", 0.9862, 0.2115, 0.5807], ["Ti", 0.7427, 0.8181, 0.507], ["O", 0.5286, 0.4126, 0.8196], ["Ti", 0.5878, 0.5729, 0.4202], ["Ge", 0.3767, 0.286, 0.4997], ["O", 0.6752, 0.9357, 0.7372], ["O", 0.3218, 0.7637, 0.5726], ["O", 0.2856, 0.9913, 0.357], ["Ge", 0.9162, 0.2496, 0.6319], ["O", 0.6768, 0.6997, 0.792], ["O", 0.7637, 0.2551, 0.5225], ["O", 0.387, 0.2806, 0.3012], ["O", 0.9594, 0.3069, 0.7778], ["O", 0.8195, 0.5043, 0.3696], ["O", 0.5199, 0.8351, 0.6426], ["O", 0.527, 0.3079, 0.5295], ["O", 0.5608, 0.707, 0.4794], ["O", 0.7901, 0.5942, 0.6418], ["O", 0.8969, 0.3879, 0.6089], ["O", 0.4965, 0.96, 0.9069], ["O", 0.9957, 0.6239, 0.4522], ["Ge", 0.3344, 0.9205, 0.5528], ["O", 0.8089, 0.1947, 0.4203], ["Ge", 0.6993, 0.6861, 0.6284], ["O", 0.8191, 0.6082, 0.2707], ["O", 0.3025, 0.3713, 0.7111], ["O", 0.7622, 0.9449, 0.8852], ["O", 0.9988, 0.2108, 0.8663], ["O", 0.8451, 0.5412, 0.5423], ["O", 0.0461, 0.0013, 0.9074], ["Ge", 0.5883, 0.1967, 0.5082], ["O", 0.6872, 0.5199, 0.4598], ["O", 0.4397, 0.5902, 0.2955], ["O", 0.918, 0.0398, 0.3826], ["O", 0.4586, 0.665, 0.3914], ["Ge", 0.1627, 0.7517, 0.7238], ["O", 0.5964, 0.2938, 0.63], ["O", 0.3406, 0.1444, 0.6925], ["Ge", 0.8828, 0.5456, 0.8435], ["O", 0.2198, 0.7802, 0.6629], ["O", 0.0747, 0.9191, 0.4306], ["O", 0.0544, 0.0305, 0.5356], ["O", 0.7455, 0.7476, 0.41], ["O", 0.7065, 0.7521, 0.5695], ["Ge", 0.4564, 0.1315, 0.6481], ["O", 0.7579, 0.0978, 0.6457], ["O", 0.5611, 0.9207, 0.4266], ["O", 0.9316, 0.4305, 0.8706], ["O", 0.8886, 0.7846, 0.4965], ["O", 0.2047, 0.3658, 0.2738], ["O", 0.5209, 0.8258, 0.8207], ["O", 0.5669, 0.1926, 0.4451], ["Ge", 0.1142, 0.8685, 0.3748], ["Ti", 0.6228, 0.9741, 0.8628], ["Ge", 0.9028, 0.2793, 0.8381], ["O", 0.2116, 0.199, 0.6229], ["O", 0.061, 0.4771, 0.5196], ["O", 0.766, 0.8362, 0.665], ["O", 0.0998, 0.5763, 0.7406], ["Ge", 0.908, 0.1171, 0.4367], ["Ge", 0.3861, 0.0476, 0.746], ["O", 0.0362, 0.8023, 0.7309], ["Ge", 0.9398, 0.0289, 0.8671], ["O", 0.6937, 0.8427, 0.3233], ["O", 0.9684, 0.8461, 0.3382], ["O", 0.2698, 0.3237, 0.5363], ["Ge", 0.6095, 0.3576, 0.7774], ["O", 0.2391, 0.0497, 0.777], ["O", 0.0381, 0.7064, 0.8342], ["Ge", 0.4967, 0.2473, 0.2646], ["O", 0.2897, 0.7579, 0.462], ["Ge", 0.4218, 0.9882, 0.324], ["O", 0.349, 0.0376, 0.5998], ["Ge", 0.6248, 0.5848, 0.8427], ["O", 0.9486, 0.962, 0.8103], ["Ge", 0.81, 0.4703, 0.3051], ["Ge", 0.1268, 0.9655, 0.4917], ["O", 0.5264, 0.1748, 0.7811], ["Ge", 0.9964, 0.5371, 0.3714], ["O", 0.8165, 0.3755, 0.6994], ["Ge", 0.973, 0.4036, 0.7263], ["Ge", 0.3981, 0.5366, 0.6845], ["O", 0.5421, 0.4894, 0.3629], ["O", 0.2967, 0.1114, 0.4816], ["O", 0.2828, 0.564, 0.6478], ["Ge", 0.8552, 0.6129, 0.4851], ["O", 0.3147, 0.863, 0.7579], ["O", 0.5824, 0.104, 0.3518], ["O", 0.061, 0.083, 0.713], ["O", 0.7739, 0.5978, 0.8723], ["O", 0.4836, 0.3025, 0.2067], ["O", 0.5288, 0.5526, 0.6444], ["O", 0.4944, 0.0457, 0.6938], ["O", 0.0753, 0.4719, 0.4112], ["O", 0.026, 0.3193, 0.6826], ["O", 0.9706, 0.464, 0.3109], ["O", 0.5997, 0.4206, 0.7196], ["O", 0.4279, 0.0641, 0.2675], ["O", 0.1698, 0.8562, 0.5252], ["Ge", 0.1283, 0.1889, 0.5681], ["O", 0.0837, 0.2345, 0.4534], ["Ge", 0.2309, 0.3835, 0.4284], ["Ge", 0.4405, 0.7458, 0.4465], ["O", 0.2413, 0.3706, 0.3659], ["O", 0.2798, 0.5345, 0.4638], ["Ge", 0.1358, 0.5803, 0.4666], ["Ti", 0.0593, 0.9636, 0.7607], ["O", 0.4162, 0.8263, 0.3165], ["O", 0.8198, 0.9966, 0.4845], ["O", 0.7244, 0.151, 0.8398], ["Ge", 0.384, 0.4258, 0.3249], ["Ge", 0.8965, 0.415, 0.5467], ["H", 0.575, 0.3592, 0.1917], ["H", 0.1298, 0.371, 0.2909], ["H", 0.2362, 0.4383, 0.2492], ["H", 0.8834, 0.6981, 0.2857], ["H", 0.0626, 0.9282, 0.8952], ["H", 0.4868, 0.6662, 0.8721], ["H", 0.4929, 0.0304, 0.9271], ["H", 0.1206, 0.6963, 0.8351]]}, "definitions": "The barrier for holes is the channel's valence edge less the insulator's, and that for electrons is the insulator's conduction edge less the channel's. By our own rule, the glass's valence edge passes over one filled level for every 20 anions, which in oxides usually puts it 0.2 to 0.7 eV under the highest, and with nitrogen can put it further. Its conduction edge passes over up to as many empty levels that are spread over fewer than ten atoms.", "run_times": ["r²SCAN and HSE06 on the channel in our DFT code, 2 runs (3 to 12 atoms): 22 to 28 s each on 16 vCPUs (AMD EPYC, Intel Xeon).", "melt, quench and vibrations of the glass with PET-MAD, 6 runs (114 atoms): 1,868 to 2,656 s each on 4 vCPUs (AMD EPYC).", "r²SCAN relaxation of the glass in our DFT code, 6 runs (114 atoms): 169 to 753 s each on 16 vCPUs (AMD EPYC).", "levels of the glass in our DFT code, once with HSE06 and twice with dielectric-dependent PBE0, 6 runs (114 atoms): 479 to 889 s each on 16 vCPUs (AMD EPYC, Intel Xeon).", "melt and quench of the film with PET-MAD, 16 runs (135 atoms): 2,053 to 2,672 s each on 4 vCPUs (AMD EPYC).", "relaxation of the sheet on the film with PET-MAD and D3, 16 runs (171 atoms): 471 to 652 s each on 4 vCPUs (AMD EPYC).", "r²SCAN+rVV10 relaxation of the stack in our DFT code, 16 runs (171 atoms): 88 to 171 s each on 16 vCPUs (AMD EPYC, Intel Xeon)."]}